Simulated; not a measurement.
{"formula": "InCr(BF4)F2", "space_group": "P1", "property": "relaxed structure and formation energy", "method": {"name": "r²SCAN+U (U = 1 eV on Cr)", "program": "dft", "known_error": "On oxides and halides with a U in our tests, it missed measured formation enthalpies by 0.03 eV per atom and volumes by 1% on average. Its competing phases and elements may have used any of our builds. Put on one zero, their energies agreed within 0.13 meV per atom in nine of ten, but about one magnetic run in fifty ended in another state."}, "notes": ["A learned potential took the relaxation's first steps, and DFT finished it. No distortion of lower symmetry was looked for, except any that an order of spins or orbitals brings, so the crystal may be unstable against one.", "The hull is built from a list of measured and predicted phases of these elements, in the same method. Most of those were relaxed by a learned potential and then loosely by DFT, which in a few left the potential's cell as it was.", "The energies of the metals with a U, and of O₂, F₂ and Cl₂, each have a shift that is fitted to measured formation enthalpies.", "In our tests on fluorides of Cr and Co, the method favoured the metal's higher valence by about 0.2 eV per metal atom, which bears on the energy above the hull.", "A label such as F1 counts that element's sites, in the structure's order.", "Our list of phases has no other structure of this formula, so none was compared.", "In our tests on five chlorides and bromides, the gap in r²SCAN with a U was up to 1.5 eV too narrow. We have tested no fluoride, whose gap may be several eV too narrow.", "r²SCAN+U can choose the wrong magnetic order, or give one to a crystal that really has none."], "caution": "Some of these results are doubtful; see the notes after them.", "values": {"formation_energy_eV_per_atom": -2.637, "energy_above_hull_meV_per_atom": 92, "band_gap_eV": 2.23, "gap_is_direct": false, "least_direct_gap_eV": 2.39, "density_g_per_cm3": 3.28, "volume_Å3_per_atom": 16.4, "magnetic_order": "ferromagnetic", "kind_of_order_is_decided_in_this_method": false, "net_moment_μB_per_formula_unit": 4.0, "dimensions_of_bonding": 3, "is_polar": true, "nearest_neighbours_Å": {"B–F": 1.37, "Cr–F": 1.92, "In–F": 2.22}, "neighbours": {"In": "3 F (1 at 2.22, 1 at 2.27 and 1 at 2.61 Å, the nearest two 89° apart) [InF₃, with angles of 76, 80 and 89°]", "Cr": "5 F (4 at 1.92 to 2.07 and 1 at 2.48 Å) [distorted CrF₅ square pyramid]", "B": "4 F (1 at 1.37, 1 at 1.38 and 2 at 1.43 Å)", "F1 and F3": "1 Cr at 1.92 to 1.93 Å and 1 In at 2.22 to 2.27 Å (Cr–F–In 124 to 145°)", "F2": "1 B at 1.38 Å and 1 Cr at 2.48 Å (B–F–Cr 146°)", "F4 and F6": "1 B at 1.43 Å and 1 Cr at 2.05 to 2.07 Å (B–F–Cr 133 to 150°)", "F5": "1 B at 1.37 Å and 1 In at 2.61 Å (B–F–In 150°)"}, "shortest_distances_of_other_pairs_Å": {"In–Cr": 3.13}, "lowest_mixture_of_other_formulas": [{"formula": "InBF4", "space_group": "Pnma", "share_of_atoms": 0.667, "formation_energy_eV_per_atom": -2.741, "structure_is_from": "the Materials Project"}, {"formula": "CrF3", "space_group": "R-3c", "share_of_atoms": 0.296, "formation_energy_eV_per_atom": -3.044, "structure_is_from": "the Materials Project"}, {"formula": "Cr", "share_of_atoms": 0.037}], "energy_above_that_mixture_meV_per_atom": 92}, "structure": {"cell": {"a": 4.822, "b": 5.489, "c": 5.922, "alpha": 96.1, "beta": 100.01, "gamma": 104.5}, "sites": [["In", "1a", 0, 0, 0], ["Cr", "1a", 0.2692, 0.7944, 0.6004], ["B", "1a", 0.6797, 0.3293, 0.461], ["F", "1a", 0.0164, 0.8353, 0.3279], ["F", "1a", 0.459, 0.4487, 0.4368], ["F", "1a", 0.5255, 0.7656, 0.8785], ["F", "1a", 0.5902, 0.1038, 0.5623], ["F", "1a", 0.7515, 0.2659, 0.2523], ["F", "1a", 0.9331, 0.4835, 0.6244]], "relaxed_in": "r²SCAN+U (U = 1 eV on Cr)", "before_relaxation": {"source": "a calculated one from the Alexandria database", "space_group": "P1", "cell": {"a": 4.885, "b": 5.614, "c": 6.301, "alpha": 95.67, "beta": 100.34, "gamma": 104.02}, "sites": [["In", "1a", 0, 0, 0], ["Cr", "1a", 0.2805, 0.7985, 0.5863], ["B", "1a", 0.6739, 0.344, 0.4704], ["F", "1a", 0.0424, 0.8282, 0.3114], ["F", "1a", 0.4811, 0.4915, 0.4323], ["F", "1a", 0.5115, 0.7796, 0.8697], ["F", "1a", 0.5596, 0.1529, 0.5944], ["F", "1a", 0.7204, 0.2371, 0.2773], ["F", "1a", 0.9422, 0.4879, 0.6111]]}}, "notes_on_the_results": {"notes": ["Through its 3 F, In shares corners with 2 Cr and 1 B. Through its 5 F, Cr shares corners with 2 In and 3 B. Through its 4 F, B shares corners with 1 In and 3 Cr.", "The formation energy is relative to tetragonal In, Cr's fitted energy, α-rhombohedral B and F₂'s fitted energy.", "The lowest calculated mixture of competing phases rests on the fitted energy of Cr, with which that metal's compounds are usually off by 0.1 eV for each of its atoms, and seldom by over 0.3. Alloys and other metal-rich compounds of Cr are left out in r²SCAN+U, and one of them might lower the mixture.", "The magnetic order is undecided, since the lowest states are too close to rank with confidence.", "The gap depends on the order: in r²SCAN+U and on the same k-points, another state, with opposed spins and no net moment, has a gap that is 0.15 eV wider.", "Occupations of the d shells' natural orbitals, out of 1 for each spin, with U = 1 eV on Cr: Cr, majority 0.99 × 2, 0.98, 0.93, 0.18 and minority 0.14, 0.06, 0.05 × 2, 0.02.", "The electrons with a U may settle in several states, and this is the lowest that a search found in this cell.", "The band gap is indirect, from a point near k = (0.41, 0.14, 0.22) to a point near k = (−0.14, 0.15, 0.16). Both edges of the gap belong to the majority spin. The least direct gap within one spin lies at a point near k = (−0.45, 0.47, 0.38). Here k is in the reciprocal axes of the conventional cell."]}, "run_times": {"relaxation_and_ground_state": ["The learned potential PET-OMat, first guess at the structure, which DFT may not use (9 atoms): 17 s on 4 vCPUs (AMD EPYC).", "r²SCAN+U single point, 16 runs (spin-polarised): from 9 s (9 atoms, 36 k-points, light settings) to 27 s (18 atoms, 24 k-points, light settings) on 4 vCPUs (AMD EPYC), summing to 5.2 min.", "r²SCAN+U single point, 5 runs (spin-polarised): from 16 s (36 atoms, 12 k-points, light settings) to 70 s (36 atoms, 72 k-points) on 16 vCPUs (AMD EPYC), summing to 2.8 min.", "r²SCAN+U search for the lowest filling of the orbitals, 2 runs (9 atoms, 18 k-points, spin-polarised, light settings): 10 to 11 s each on 4 vCPUs (AMD EPYC).", "r²SCAN+U relaxation, 2 runs (9 atoms, spin-polarised): 14 s (72 k-points, 2 steps) and 22 s (60 k-points, 11 steps) on 16 vCPUs (AMD EPYC).", "r²SCAN+U single point with band energies, 3 runs (9 atoms, 288 k-points, spin-polarised): from 25 s (bands at 76 k-points) to 30 s (bands at 30 k-points) on 16 vCPUs (AMD EPYC), summing to 84 s.", "Together these used 1.7 vCPU-hours."]}}